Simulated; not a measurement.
{"formula": "Sr3ZnRhO6", "space_group": "R-3c", "property": "optical response and colour of a metal", "method": {"name": "r²SCAN", "program": "dft", "known_error": "In our tests on 21 metals, its reflectance near 633 nm missed the measured one by 4 percentage points in the median, but by 19 to 28 in copper, TiN and AuAl₂, and in an earlier test by 38 in VN."}, "notes": ["The spectrum is that of independent particles, without local fields or spin–orbit coupling. The free electrons' damping isn't calculated, but taken as 0.1 eV. The transitions between bands are smeared by 0.1 eV, and their lifetimes, which would smooth peaks and dips, are left out.", "A reflectance is a flat surface's at normal incidence, and the colour is that of its mirror reflection in daylight. They and ε are means over polarisations. The film is free-standing and has that mean ε, and the sunlight is AM1.5G. The sphere is far smaller than the wavelength, and a value for a range is a mean over photon energy. The dip is the lowest clear local minimum from 390 to 750 nm, and its place is only rough.", "These are the figures of the magnetic order that is given, and can change much with that order. The plasma energy and colour can be far off if the moments are false.", "The lowest plasmon is taken as the first energy at which ε₁ rises through zero with an ε₂ under 2, or under 5 if that zero is sharp. The strongest peak of energy loss can lie far higher.", "The remaining notes are on the crystal's structure and ground state.", "Without a U, r²SCAN can turn an insulating oxide or halide with moments into a metal.", "r²SCAN can give a metal moments that are too large, or that the real one lacks, and can choose the wrong order."], "caution": "The crystal's structure or ground state is in some doubt; see the notes after the results.", "values": {"unscreened_plasma_energy_of_free_electrons_eV": 1.01, "least_unscreened_plasma_energy_over_polarisations_eV": 0.52, "polarisation_of_plasmon_and_onset": "along c", "lowest_plasmon_eV": 0.94, "interband_onset_eV": null, "width_of_clear_window_above_plasmon_eV": 0.34, "reflectance_percent": {"450 nm": 13, "550 nm": 12, "633 nm": 11, "650 nm": 11}, "permittivity_at_633_nm": {"ε1": 3.9, "ε2": 0.89}, "dip_in_reflectance": {"wavelength_nm": 670, "reflectance_percent": 11}, "interband_ε2": {"0.5 eV": 1.7, "0.75 eV": 0.11, "1 eV": 0.01, "1.25 eV": 0.35, "1.5 eV": 1.9, "2 eV": 0.86, "3 eV": 0.23, "5 eV": 5.7}, "colour_CIELAB": {"L*": 41, "a*": 1, "b*": -3, "C*": 4}, "sunlight_absorbed_by_an_opaque_piece_percent": 84, "daylight_through_a_10_nm_film_percent": 89, "width_of_hyperbolic_range_eV": 0.33, "absorption_of_a_small_sphere_in_water_um2_per_um3": {"400 to 700 nm": 2.4, "700 to 1350 nm": 3.0}, "mean_interband_ε2_from_800_to_2500_nm": 0.62}, "structure": {"cell": {"a": 9.604, "c": 11.096}, "sites": [["Sr", "18e", 0.3652, 0, 0.25], ["Zn", "6a", 0, 0, 0.25], ["Rh", "6b", 0, 0, 0], ["O", "36f", 0.0202, 0.1724, 0.3873]], "relaxed_in": "r²SCAN", "starting_structure": "a measured one from the Crystallography Open Database"}, "ground_state": {"method": "r²SCAN", "program": "dft", "energy_above_hull_meV_per_atom": 0, "magnetic_order": "ferromagnetic"}, "notes_on_the_results": {"notes": ["The free electrons' plasma energy is 1.01 eV (0.5 across c and 1.6 along c). The plasmon is given for light polarised along c, where the crystal conducts best. With the transitions between bands, the lowest plasmon lies at 0.94 eV, where that polarisation's ε₁ rises through zero and ε₂, with the free electrons' part, is 0.33. By axis, the lowest plasmons are: none under 8 eV (a zero at 0.50 eV is too damped) across c and 0.94 eV along c.", "Up to 8 eV, the mean ε₂ of the transitions between bands has local peaks of 1.8 at 1.6 eV, 1.2 at 3.4 eV, 6.0 at 5.1 eV and 7.2 at 6.3 eV. For light polarised along c, the ε₂ of the transitions between bands is already over 1 at 0.3 eV, the lowest energy that is looked at, so no onset is given. But it falls under 1 higher up. Counting only energies below 5 eV, it stays there longest from 1.69 eV, and that stretch ends at 3.23 eV. It stays under 1 from the plasmon up to 1.28 eV, which is a clear window of 0.34 eV.", "At 633 nm, depending on the polarisation, it reflects 13% across c and 9% along c, a contrast of 4 points.", "Between 0.5 and 5 eV, a small sphere of it in water absorbs with its most prominent peak at 0.75 eV, where its cross-section for each volume is 37 μm² per μm³ and ε is −3.6 + 0.72i for the polarisation that absorbs most. The sphere's plasmon needs ε₁ near −3.5 and a small ε₂.", "From 0.58 eV to 0.91 eV the crystal is hyperbolic: ε₁ is negative for one polarisation and positive for another, and in both larger in size than ε₂. The loss matters least at 0.67 eV, where ε is 2.2 + 0.37i across c and −6.1 + 1.1i along c. Its lower end is set by the positive ε₁, and just beyond it ε is 0.98 + 1.1i across c. Its upper end is set by the negative ε₁, and just beyond it ε is −0.28 + 0.36i along c.", "The remaining notes are on the crystal's structure and ground state.", "The Rh ions lie on a symmetry axis and, by a rough count from the net moment, may have their d level partly filled. Uniform strains that split it led to no clearly lower state, but no run started from a Jahn–Teller distortion that alternates from ion to ion. So r²SCAN could have missed a gap that needs such a distortion, or an order of the orbitals or charges.", "The ground state's Fermi level lies about 0.3 eV below a gap of about 2.6 eV, with 2 holes between them for every 22 atoms.", "The ground state leaves out spin–orbit coupling, which is strong on Rh, and can change or remove the moments, and with them the order and any gap."]}, "run_times": {"this_property": ["r²SCAN single point with independent-particle optics (22 atoms, 500 k-points, 132 empty bands, spin-polarised): 99 min on 16 vCPUs (AMD EPYC)."]}}